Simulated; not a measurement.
{"series": "On fluorides and fluorinated surfaces, B(OCH₃)₃ hands one OCH₃ to a metal atom, and leaves with one of the surface's halogen atoms", "what_changes": "the surface", "about": "These values are gathered from the members' own records, and the series may have further members that aren't given here. A pair of members is compared in the methods that have both. The methods disagree on it if two put it in opposite orders, each by more than any stated margin, and it's otherwise too close to tell if one is within that margin. Signs are counted likewise. A percentage is null where the mean size is within the margin. Agreement between methods doesn't show that they're right.", "quantities": [{"quantity": "the barrier from the lowest earlier minimum on the surface to the saddle, in eV", "methods_and_checks": [{"for": ["LaF₃(0001)", "LiF(100)", "fluorinated monoclinic HfO₂(-111), with 18.3 F per nm²", "fluorinated wurtzite ZnO(10-10), with 11.9 F per nm²", "fluorinated β-Ga₂O₃(010), with 11.6 F per nm²"], "about": "A model of a step in thermal atomic layer etching. Materials and reagents are varied systematically, so this pair needn't be a known or workable etch. A star marks what is bound to the surface. Each gas is the one written molecule, though some would condense or form dimers, as those of Al and Ga do strongly. Plane-wave PAW DFT on slabs in the DFT code, with no zero-point terms. A learned potential proposed the structures, r²SCAN+rVV10 converged them, and any other method is a single point on those. This sort missed our check against the temperatures at which chlorosilanes begin to exchange Cl for F on fluoride powders, which tests only an order. Over 14 cases, the path's highest point over the free reagent in r²SCAN+rVV10 put 16 of 22 like pairs (73%) in the measured order, where the mark was 75% and chance gives 50%. No other reagent or sort of surface was tested. Si(CH₃)₄, which doesn't react, lay above SiCl₄ on 5 of the 5 fluorides that have both values, where the mark was 5 of 6. No single step's measured barrier was found. RPBE has no dispersion term, so can put a state that dispersion binds, as it does a large adsorbed molecule, far too high. The methods' agreement is therefore also counted without it. A search with twice the effort and another seed led DFT to a highest saddle or a product over 0.1 eV lower in 8 of 28 repeated cases (by up to 1.19 eV), and to another sort of outcome in 3. On bare oxides alone, it found a lower one in 4 of 7. "}, {"for": ["α-cristobalite SiO₂(101) with 4.9 F per nm²"], "about": "A model of a step in thermal atomic layer etching. Materials and reagents are varied systematically, so this pair needn't be a known or workable etch. A star marks what is bound to the surface. Each gas is the one written molecule, though some would condense or form dimers, as those of Al and Ga do strongly. Plane-wave PAW DFT on slabs in the DFT code, with no zero-point terms. A learned potential proposed the structures, r²SCAN+rVV10 converged them, and any other method is a single point on those. This sort missed our check against the temperatures at which chlorosilanes begin to exchange Cl for F on fluoride powders, which tests only an order. Over 14 cases, the path's highest point over the free reagent in r²SCAN+rVV10 put 16 of 22 like pairs (73%) in the measured order, where the mark was 75% and chance gives 50%. No other reagent or sort of surface was tested. Si(CH₃)₄, which doesn't react, lay above SiCl₄ on 5 of the 5 fluorides that have both values, where the mark was 5 of 6. No single step's measured barrier was found. RPBE has no dispersion term, so can put a state that dispersion binds, as it does a large adsorbed molecule, far too high. The methods' agreement is therefore also counted without it. A value “on a cluster” is a hybrid's on the slab, corrected to the named method on a cluster that is cut from it, and so isn't independent of that hybrid's. A search with twice the effort and another seed led DFT to a highest saddle or a product over 0.1 eV lower in 8 of 28 repeated cases (by up to 1.19 eV), and to another sort of outcome in 3. On bare oxides alone, it found a lower one in 4 of 7. "}], "members": [{"member": "LaF₃(0001)", "note": "F* + B(OCH₃)₃ → OCH₃* + BF(OCH₃)₂. B goes to a bridging F that isn't bonded to that La atom. The B–F bond is already made at the path's start, so its saddle is only a later part's, and an earlier one may lie higher. In r²SCAN+rVV10 this path's own products lie 0.4 eV above the saddle. In r²SCAN+rVV10 another proposed path, which wasn't followed, has a saddle 0.9 eV lower. Its own record lists a doubt.", "r²SCAN+rVV10": 1.2, "HSE06-D3(BJ)": 1.25, "rev-vdW-DF2": 1.12, "RPBE": 1.08, "ωB97M-V": 1.21}, {"member": "LiF(100)", "note": "F* + B(OCH₃)₃ → OCH₃* + BF(OCH₃)₂. B goes to a bridging F of the same Li atom. No path was found."}, {"member": "fluorinated monoclinic HfO₂(-111), with 18.3 F per nm²", "note": "F* + B(OCH₃)₃ → OCH₃* + BF(OCH₃)₂. B goes to a terminal F of the same Hf atom. No path was converged up to one of its minima, so a higher saddle may lie there. It's on the prepared surface, which can rebuild to a lower form. Its own record lists a doubt. It counts from the gas bound at another site.", "r²SCAN+rVV10": 0.97, "HSE06-D3(BJ)": 0.93, "rev-vdW-DF2": 0.84, "RPBE": 0.6, "ωB97M-V": 1.0}, {"member": "fluorinated wurtzite ZnO(10-10), with 11.9 F per nm²", "note": "F* + B(OCH₃)₃ → OCH₃* + BF(OCH₃)₂. B goes to a bridging F of the same Zn atom. The B–F bond is already made at the path's start, so its saddle is only a later part's, and an earlier one may lie higher. In r²SCAN+rVV10 this path's own products lie 0.6 eV above the saddle. It's on the prepared surface, which can rebuild to a lower form. Its own record lists a doubt. Its saddle is very loose, or another motion's.", "r²SCAN+rVV10": 0.73, "HSE06-D3(BJ)": 0.72, "rev-vdW-DF2": 0.56, "RPBE": 0.32, "ωB97M-V": 0.69}, {"member": "fluorinated β-Ga₂O₃(010), with 11.6 F per nm²", "note": "F* + B(OCH₃)₃ → OCH₃* + BF(OCH₃)₂. B goes to a bridging F of the same Ga atom. In r²SCAN+rVV10 this path's own products lie 0.3 eV above the saddle. No path was converged up to one of its minima, so a higher saddle may lie there. In r²SCAN+rVV10 another proposed path, which wasn't followed, has a saddle 0.9 eV lower. It's on the prepared surface, which can rebuild to a lower form. Its path's highest saddle is another motion's."}, {"member": "α-cristobalite SiO₂(101) with 4.9 F per nm²", "note": "F* + B(OCH₃)₃ → OCH₃* + BF(OCH₃)₂. B goes to a terminal F of the same Si atom.", "r²SCAN+rVV10": 0.77, "CCSD(T) on a cluster": 0.85, "HSE06-D3(BJ)": 0.85, "rev-vdW-DF2": 0.83, "RPBE": 1.17, "ωB97M-V": 0.75}], "agreement": {"margin": 0.03, "all methods but RPBE and CCSD(T) on a cluster": {"on_each_member's_sign": {"agree": 4, "disagree": 0}, "on_each_pair's_order": {"agree": 5, "disagree": 0, "too_close_to_tell": 1}}, "all methods": {"on_each_member's_sign": {"agree": 4, "disagree": 0}, "on_each_pair's_order": {"agree": 4, "disagree": 2}}, "HSE06-D3(BJ) against r²SCAN+rVV10": {"on_each_member's_sign": {"agree": 4, "disagree": 0}, "on_each_pair's_order": {"agree": 6, "disagree": 0}, "mean_difference": 0.02, "mean_absolute_difference_as_percent_of_the_mean_size": 4.9, "mean_absolute_difference_in_changes_between_members_as_percent_of_their_mean_size": 26.1}, "rev-vdW-DF2 against r²SCAN+rVV10": {"on_each_member's_sign": {"agree": 4, "disagree": 0}, "on_each_pair's_order": {"agree": 5, "disagree": 0, "too_close_to_tell": 1}, "mean_difference": -0.08, "mean_absolute_difference_as_percent_of_the_mean_size": 12.0, "mean_absolute_difference_in_changes_between_members_as_percent_of_their_mean_size": 46.0}, "ωB97M-V against r²SCAN+rVV10": {"on_each_member's_sign": {"agree": 4, "disagree": 0}, "on_each_pair's_order": {"agree": 6, "disagree": 0}, "mean_difference": -0.005, "mean_absolute_difference_as_percent_of_the_mean_size": 2.7, "mean_absolute_difference_in_changes_between_members_as_percent_of_their_mean_size": 14.9}, "RPBE against r²SCAN+rVV10": {"on_each_member's_sign": {"agree": 4, "disagree": 0}, "on_each_pair's_order": {"agree": 4, "disagree": 2}, "mean_difference": -0.125, "mean_absolute_difference_as_percent_of_the_mean_size": 35.4, "mean_absolute_difference_in_changes_between_members_as_percent_of_their_mean_size": 166.5}}}, {"quantity": "the largest rise on the whole way from the reactants to the products, any desorption included, in eV", "methods_and_checks": [{"for": ["LaF₃(0001)", "LiF(100)", "fluorinated monoclinic HfO₂(-111), with 18.3 F per nm²", "fluorinated wurtzite ZnO(10-10), with 11.9 F per nm²", "fluorinated β-Ga₂O₃(010), with 11.6 F per nm²"], "about": "A model of a step in thermal atomic layer etching. Materials and reagents are varied systematically, so this pair needn't be a known or workable etch. A star marks what is bound to the surface. Each gas is the one written molecule, though some would condense or form dimers, as those of Al and Ga do strongly. Plane-wave PAW DFT on slabs in the DFT code, with no zero-point terms. A learned potential proposed the structures, r²SCAN+rVV10 converged them, and any other method is a single point on those. This sort missed our check against the temperatures at which chlorosilanes begin to exchange Cl for F on fluoride powders, which tests only an order. Over 14 cases, the path's highest point over the free reagent in r²SCAN+rVV10 put 16 of 22 like pairs (73%) in the measured order, where the mark was 75% and chance gives 50%. No other reagent or sort of surface was tested. Si(CH₃)₄, which doesn't react, lay above SiCl₄ on 5 of the 5 fluorides that have both values, where the mark was 5 of 6. No single step's measured barrier was found. RPBE has no dispersion term, so can put a state that dispersion binds, as it does a large adsorbed molecule, far too high. The methods' agreement is therefore also counted without it. A search with twice the effort and another seed led DFT to a highest saddle or a product over 0.1 eV lower in 8 of 28 repeated cases (by up to 1.19 eV), and to another sort of outcome in 3. On bare oxides alone, it found a lower one in 4 of 7. "}, {"for": ["α-cristobalite SiO₂(101) with 4.9 F per nm²"], "about": "A model of a step in thermal atomic layer etching. Materials and reagents are varied systematically, so this pair needn't be a known or workable etch. A star marks what is bound to the surface. Each gas is the one written molecule, though some would condense or form dimers, as those of Al and Ga do strongly. Plane-wave PAW DFT on slabs in the DFT code, with no zero-point terms. A learned potential proposed the structures, r²SCAN+rVV10 converged them, and any other method is a single point on those. This sort missed our check against the temperatures at which chlorosilanes begin to exchange Cl for F on fluoride powders, which tests only an order. Over 14 cases, the path's highest point over the free reagent in r²SCAN+rVV10 put 16 of 22 like pairs (73%) in the measured order, where the mark was 75% and chance gives 50%. No other reagent or sort of surface was tested. Si(CH₃)₄, which doesn't react, lay above SiCl₄ on 5 of the 5 fluorides that have both values, where the mark was 5 of 6. No single step's measured barrier was found. RPBE has no dispersion term, so can put a state that dispersion binds, as it does a large adsorbed molecule, far too high. The methods' agreement is therefore also counted without it. A value “on a cluster” is a hybrid's on the slab, corrected to the named method on a cluster that is cut from it, and so isn't independent of that hybrid's. A search with twice the effort and another seed led DFT to a highest saddle or a product over 0.1 eV lower in 8 of 28 repeated cases (by up to 1.19 eV), and to another sort of outcome in 3. On bare oxides alone, it found a lower one in 4 of 7. "}], "members": [{"member": "LaF₃(0001)", "note": "F* + B(OCH₃)₃ → OCH₃* + BF(OCH₃)₂. B goes to a bridging F that isn't bonded to that La atom. The B–F bond is already made at the path's start, so its saddle is only a later part's, and an earlier one may lie higher. In r²SCAN+rVV10 this path's own products lie 0.4 eV above the saddle. In r²SCAN+rVV10 another proposed path, which wasn't followed, has a saddle 0.9 eV lower. Its own record lists a doubt.", "r²SCAN+rVV10": 1.64, "HSE06-D3(BJ)": 1.58, "rev-vdW-DF2": 1.35, "RPBE": 1.39, "ωB97M-V": 1.7}, {"member": "LiF(100)", "note": "F* + B(OCH₃)₃ → OCH₃* + BF(OCH₃)₂. B goes to a bridging F of the same Li atom. No path was found."}, {"member": "fluorinated monoclinic HfO₂(-111), with 18.3 F per nm²", "note": "F* + B(OCH₃)₃ → OCH₃* + BF(OCH₃)₂. B goes to a terminal F of the same Hf atom. No path was converged up to one of its minima, so a higher saddle may lie there. It's on the prepared surface, which can rebuild to a lower form. Its path ends far above the lowest product."}, {"member": "fluorinated wurtzite ZnO(10-10), with 11.9 F per nm²", "note": "No reliable value was found."}, {"member": "fluorinated β-Ga₂O₃(010), with 11.6 F per nm²", "note": "F* + B(OCH₃)₃ → OCH₃* + BF(OCH₃)₂. B goes to a bridging F of the same Ga atom. In r²SCAN+rVV10 this path's own products lie 0.3 eV above the saddle. No path was converged up to one of its minima, so a higher saddle may lie there. In r²SCAN+rVV10 another proposed path, which wasn't followed, has a saddle 0.9 eV lower. It's on the prepared surface, which can rebuild to a lower form. Its rise runs up to a product that has a lower form."}, {"member": "α-cristobalite SiO₂(101) with 4.9 F per nm²", "note": "F* + B(OCH₃)₃ → OCH₃* + BF(OCH₃)₂. B goes to a terminal F of the same Si atom.", "r²SCAN+rVV10": 0.77, "CCSD(T) on a cluster": 0.85, "HSE06-D3(BJ)": 0.85, "rev-vdW-DF2": 0.83, "RPBE": 1.63, "ωB97M-V": 0.75}], "agreement": {"margin": 0.03, "all methods but RPBE and CCSD(T) on a cluster": {"on_each_member's_sign": {"agree": 2, "disagree": 0}, "on_each_pair's_order": {"agree": 1, "disagree": 0}}, "all methods": {"on_each_member's_sign": {"agree": 2, "disagree": 0}, "on_each_pair's_order": {"agree": 0, "disagree": 1}}, "HSE06-D3(BJ) against r²SCAN+rVV10": {"on_each_member's_sign": {"agree": 2, "disagree": 0}, "on_each_pair's_order": {"agree": 1, "disagree": 0}, "mean_difference": 0.01, "mean_absolute_difference_as_percent_of_the_mean_size": 5.8, "mean_absolute_difference_in_changes_between_members_as_percent_of_their_mean_size": 16.1}, "rev-vdW-DF2 against r²SCAN+rVV10": {"on_each_member's_sign": {"agree": 2, "disagree": 0}, "on_each_pair's_order": {"agree": 1, "disagree": 0}, "mean_difference": -0.115, "mean_absolute_difference_as_percent_of_the_mean_size": 14.5, "mean_absolute_difference_in_changes_between_members_as_percent_of_their_mean_size": 40.2}, "ωB97M-V against r²SCAN+rVV10": {"on_each_member's_sign": {"agree": 2, "disagree": 0}, "on_each_pair's_order": {"agree": 1, "disagree": 0}, "mean_difference": 0.02, "mean_absolute_difference_as_percent_of_the_mean_size": 3.3, "mean_absolute_difference_in_changes_between_members_as_percent_of_their_mean_size": 9.2}, "RPBE against r²SCAN+rVV10": {"on_each_member's_sign": {"agree": 2, "disagree": 0}, "on_each_pair's_order": {"agree": 0, "disagree": 1}, "mean_difference": 0.305, "mean_absolute_difference_as_percent_of_the_mean_size": 46.1, "mean_absolute_difference_in_changes_between_members_as_percent_of_their_mean_size": 127.6}}}, {"quantity": "the saddle's energy from the gas, in eV", "methods_and_checks": [{"for": ["LaF₃(0001)", "LiF(100)", "fluorinated monoclinic HfO₂(-111), with 18.3 F per nm²", "fluorinated wurtzite ZnO(10-10), with 11.9 F per nm²", "fluorinated β-Ga₂O₃(010), with 11.6 F per nm²"], "about": "A model of a step in thermal atomic layer etching. Materials and reagents are varied systematically, so this pair needn't be a known or workable etch. A star marks what is bound to the surface. Each gas is the one written molecule, though some would condense or form dimers, as those of Al and Ga do strongly. Plane-wave PAW DFT on slabs in the DFT code, with no zero-point terms. A learned potential proposed the structures, r²SCAN+rVV10 converged them, and any other method is a single point on those. This sort missed our check against the temperatures at which chlorosilanes begin to exchange Cl for F on fluoride powders, which tests only an order. Over 14 cases, the path's highest point over the free reagent in r²SCAN+rVV10 put 16 of 22 like pairs (73%) in the measured order, where the mark was 75% and chance gives 50%. No other reagent or sort of surface was tested. Si(CH₃)₄, which doesn't react, lay above SiCl₄ on 5 of the 5 fluorides that have both values, where the mark was 5 of 6. No single step's measured barrier was found. RPBE has no dispersion term, so can put a state that dispersion binds, as it does a large adsorbed molecule, far too high. The methods' agreement is therefore also counted without it. A search with twice the effort and another seed led DFT to a highest saddle or a product over 0.1 eV lower in 8 of 28 repeated cases (by up to 1.19 eV), and to another sort of outcome in 3. On bare oxides alone, it found a lower one in 4 of 7. "}, {"for": ["α-cristobalite SiO₂(101) with 4.9 F per nm²"], "about": "A model of a step in thermal atomic layer etching. Materials and reagents are varied systematically, so this pair needn't be a known or workable etch. A star marks what is bound to the surface. Each gas is the one written molecule, though some would condense or form dimers, as those of Al and Ga do strongly. Plane-wave PAW DFT on slabs in the DFT code, with no zero-point terms. A learned potential proposed the structures, r²SCAN+rVV10 converged them, and any other method is a single point on those. This sort missed our check against the temperatures at which chlorosilanes begin to exchange Cl for F on fluoride powders, which tests only an order. Over 14 cases, the path's highest point over the free reagent in r²SCAN+rVV10 put 16 of 22 like pairs (73%) in the measured order, where the mark was 75% and chance gives 50%. No other reagent or sort of surface was tested. Si(CH₃)₄, which doesn't react, lay above SiCl₄ on 5 of the 5 fluorides that have both values, where the mark was 5 of 6. No single step's measured barrier was found. RPBE has no dispersion term, so can put a state that dispersion binds, as it does a large adsorbed molecule, far too high. The methods' agreement is therefore also counted without it. A value “on a cluster” is a hybrid's on the slab, corrected to the named method on a cluster that is cut from it, and so isn't independent of that hybrid's. A search with twice the effort and another seed led DFT to a highest saddle or a product over 0.1 eV lower in 8 of 28 repeated cases (by up to 1.19 eV), and to another sort of outcome in 3. On bare oxides alone, it found a lower one in 4 of 7. "}], "members": [{"member": "LaF₃(0001)", "note": "F* + B(OCH₃)₃ → OCH₃* + BF(OCH₃)₂. B goes to a bridging F that isn't bonded to that La atom. The B–F bond is already made at the path's start, so its saddle is only a later part's, and an earlier one may lie higher. In r²SCAN+rVV10 this path's own products lie 0.4 eV above the saddle. In r²SCAN+rVV10 another proposed path, which wasn't followed, has a saddle 0.9 eV lower. Its own record lists a doubt.", "r²SCAN+rVV10": -0.03, "HSE06-D3(BJ)": 0.03, "rev-vdW-DF2": 0.16, "RPBE": 1.39, "ωB97M-V": -0.07}, {"member": "LiF(100)", "note": "F* + B(OCH₃)₃ → OCH₃* + BF(OCH₃)₂. B goes to a bridging F of the same Li atom. No path was found."}, {"member": "fluorinated monoclinic HfO₂(-111), with 18.3 F per nm²", "note": "F* + B(OCH₃)₃ → OCH₃* + BF(OCH₃)₂. B goes to a terminal F of the same Hf atom. No path was converged up to one of its minima, so a higher saddle may lie there. It's on the prepared surface, which can rebuild to a lower form. Its own record lists a doubt.", "r²SCAN+rVV10": -0.01, "HSE06-D3(BJ)": 0.02, "rev-vdW-DF2": 0.2, "RPBE": 1.44, "ωB97M-V": -0.03}, {"member": "fluorinated wurtzite ZnO(10-10), with 11.9 F per nm²", "note": "No reliable value was found."}, {"member": "fluorinated β-Ga₂O₃(010), with 11.6 F per nm²", "note": "F* + B(OCH₃)₃ → OCH₃* + BF(OCH₃)₂. B goes to a bridging F of the same Ga atom. In r²SCAN+rVV10 this path's own products lie 0.3 eV above the saddle. No path was converged up to one of its minima, so a higher saddle may lie there. In r²SCAN+rVV10 another proposed path, which wasn't followed, has a saddle 0.9 eV lower. It's on the prepared surface, which can rebuild to a lower form. Its path's highest saddle is another motion's."}, {"member": "α-cristobalite SiO₂(101) with 4.9 F per nm²", "note": "F* + B(OCH₃)₃ → OCH₃* + BF(OCH₃)₂. B goes to a terminal F of the same Si atom.", "r²SCAN+rVV10": 0.35, "CCSD(T) on a cluster": 0.44, "HSE06-D3(BJ)": 0.47, "rev-vdW-DF2": 0.52, "RPBE": 1.63, "ωB97M-V": 0.33}], "agreement": {"margin": 0.03, "all methods but RPBE and CCSD(T) on a cluster": {"on_each_member's_sign": {"agree": 1, "disagree": 1, "too_close_to_tell": 1}, "on_each_pair's_order": {"agree": 2, "disagree": 0, "too_close_to_tell": 1}}, "all methods": {"on_each_member's_sign": {"agree": 1, "disagree": 1, "too_close_to_tell": 1}, "on_each_pair's_order": {"agree": 2, "disagree": 0, "too_close_to_tell": 1}}, "HSE06-D3(BJ) against r²SCAN+rVV10": {"on_each_member's_sign": {"agree": 1, "disagree": 0, "too_close_to_tell": 2}, "on_each_pair's_order": {"agree": 2, "disagree": 0, "too_close_to_tell": 1}, "mean_difference": 0.07, "mean_absolute_difference_as_percent_of_the_mean_size": 53.8, "mean_absolute_difference_in_changes_between_members_as_percent_of_their_mean_size": 23.7}, "rev-vdW-DF2 against r²SCAN+rVV10": {"on_each_member's_sign": {"agree": 1, "disagree": 0, "too_close_to_tell": 2}, "on_each_pair's_order": {"agree": 2, "disagree": 0, "too_close_to_tell": 1}, "mean_difference": 0.19, "mean_absolute_difference_as_percent_of_the_mean_size": 146.2, "mean_absolute_difference_in_changes_between_members_as_percent_of_their_mean_size": 10.5}, "ωB97M-V against r²SCAN+rVV10": {"on_each_member's_sign": {"agree": 1, "disagree": 0, "too_close_to_tell": 2}, "on_each_pair's_order": {"agree": 2, "disagree": 0, "too_close_to_tell": 1}, "mean_difference": -0.0267, "mean_absolute_difference_as_percent_of_the_mean_size": 20.5, "mean_absolute_difference_in_changes_between_members_as_percent_of_their_mean_size": 5.3}, "RPBE against r²SCAN+rVV10": {"on_each_member's_sign": {"agree": 1, "disagree": 0, "too_close_to_tell": 2}, "on_each_pair's_order": {"agree": 2, "disagree": 0, "too_close_to_tell": 1}, "mean_difference": 1.38, "mean_absolute_difference_as_percent_of_the_mean_size": 1064.1, "mean_absolute_difference_in_changes_between_members_as_percent_of_their_mean_size": 44.7}}}, {"quantity": "the adsorption energy, in eV", "methods_and_checks": [{"for": ["LaF₃(0001)", "LiF(100)", "fluorinated monoclinic HfO₂(-111), with 18.3 F per nm²", "fluorinated wurtzite ZnO(10-10), with 11.9 F per nm²", "fluorinated β-Ga₂O₃(010), with 11.6 F per nm²"], "about": "A model of a step in thermal atomic layer etching. Materials and reagents are varied systematically, so this pair needn't be a known or workable etch. A star marks what is bound to the surface. Each gas is the one written molecule, though some would condense or form dimers, as those of Al and Ga do strongly. Plane-wave PAW DFT on slabs in the DFT code, with no zero-point terms. A learned potential proposed the structures, r²SCAN+rVV10 converged them, and any other method is a single point on those. This sort missed our check against the temperatures at which chlorosilanes begin to exchange Cl for F on fluoride powders, which tests only an order. Over 14 cases, the path's highest point over the free reagent in r²SCAN+rVV10 put 16 of 22 like pairs (73%) in the measured order, where the mark was 75% and chance gives 50%. No other reagent or sort of surface was tested. Si(CH₃)₄, which doesn't react, lay above SiCl₄ on 5 of the 5 fluorides that have both values, where the mark was 5 of 6. No single step's measured barrier was found. RPBE has no dispersion term, so can put a state that dispersion binds, as it does a large adsorbed molecule, far too high. The methods' agreement is therefore also counted without it. A search with twice the effort and another seed led DFT to a highest saddle or a product over 0.1 eV lower in 8 of 28 repeated cases (by up to 1.19 eV), and to another sort of outcome in 3. On bare oxides alone, it found a lower one in 4 of 7. "}, {"for": ["α-cristobalite SiO₂(101) with 4.9 F per nm²"], "about": "A model of a step in thermal atomic layer etching. Materials and reagents are varied systematically, so this pair needn't be a known or workable etch. A star marks what is bound to the surface. Each gas is the one written molecule, though some would condense or form dimers, as those of Al and Ga do strongly. Plane-wave PAW DFT on slabs in the DFT code, with no zero-point terms. A learned potential proposed the structures, r²SCAN+rVV10 converged them, and any other method is a single point on those. This sort missed our check against the temperatures at which chlorosilanes begin to exchange Cl for F on fluoride powders, which tests only an order. Over 14 cases, the path's highest point over the free reagent in r²SCAN+rVV10 put 16 of 22 like pairs (73%) in the measured order, where the mark was 75% and chance gives 50%. No other reagent or sort of surface was tested. Si(CH₃)₄, which doesn't react, lay above SiCl₄ on 5 of the 5 fluorides that have both values, where the mark was 5 of 6. No single step's measured barrier was found. RPBE has no dispersion term, so can put a state that dispersion binds, as it does a large adsorbed molecule, far too high. The methods' agreement is therefore also counted without it. A value “on a cluster” is a hybrid's on the slab, corrected to the named method on a cluster that is cut from it, and so isn't independent of that hybrid's. A search with twice the effort and another seed led DFT to a highest saddle or a product over 0.1 eV lower in 8 of 28 repeated cases (by up to 1.19 eV), and to another sort of outcome in 3. On bare oxides alone, it found a lower one in 4 of 7. "}], "members": [{"member": "LaF₃(0001)", "note": "F* + B(OCH₃)₃ → OCH₃* + BF(OCH₃)₂. The gas is bound as an adduct, by its B to the surface's F. Its own record lists a doubt.", "r²SCAN+rVV10": -1.22, "HSE06-D3(BJ)": -1.23, "rev-vdW-DF2": -0.96, "RPBE": 0.31, "ωB97M-V": -1.28}, {"member": "LiF(100)", "note": "F* + B(OCH₃)₃ → OCH₃* + BF(OCH₃)₂.", "r²SCAN+rVV10": -0.63, "HSE06-D3(BJ)": -0.74, "rev-vdW-DF2": -0.44, "RPBE": 0.47, "ωB97M-V": -0.61}, {"member": "fluorinated monoclinic HfO₂(-111), with 18.3 F per nm²", "note": "F* + B(OCH₃)₃ → OCH₃* + BF(OCH₃)₂. It's on the prepared surface, which can rebuild to a lower form. Its own record lists a doubt.", "r²SCAN+rVV10": -0.98, "HSE06-D3(BJ)": -0.9, "rev-vdW-DF2": -0.64, "RPBE": 0.84, "ωB97M-V": -1.03}, {"member": "fluorinated wurtzite ZnO(10-10), with 11.9 F per nm²", "note": "F* + B(OCH₃)₃ → OCH₃* + BF(OCH₃)₂. The gas is bound as an adduct, by its B to the surface's F. It's on the prepared surface, which can rebuild to a lower form. Its own record lists a doubt.", "r²SCAN+rVV10": -1.55, "HSE06-D3(BJ)": -1.27, "rev-vdW-DF2": -1.07, "RPBE": 0.64, "ωB97M-V": -1.48}, {"member": "fluorinated β-Ga₂O₃(010), with 11.6 F per nm²", "note": "F* + B(OCH₃)₃ → OCH₃* + BF(OCH₃)₂. The gas is bound as an adduct, by its B to the surface's F. It's on the prepared surface, which can rebuild to a lower form. Its own record lists a doubt.", "r²SCAN+rVV10": -2.07, "HSE06-D3(BJ)": -1.85, "rev-vdW-DF2": -1.63, "RPBE": -0.14, "ωB97M-V": -2.07}, {"member": "α-cristobalite SiO₂(101) with 4.9 F per nm²", "note": "F* + B(OCH₃)₃ → OCH₃* + BF(OCH₃)₂.", "r²SCAN+rVV10": -0.42, "CCSD(T) on a cluster": -0.41, "HSE06-D3(BJ)": -0.38, "rev-vdW-DF2": -0.32, "RPBE": 0.46, "ωB97M-V": -0.42}], "agreement": {"margin": 0.03, "all methods but RPBE and CCSD(T) on a cluster": {"on_each_member's_sign": {"agree": 6, "disagree": 0}, "on_each_pair's_order": {"agree": 15, "disagree": 0}}, "all methods": {"on_each_member's_sign": {"agree": 1, "disagree": 5}, "on_each_pair's_order": {"agree": 9, "disagree": 5, "too_close_to_tell": 1}}, "HSE06-D3(BJ) against r²SCAN+rVV10": {"on_each_member's_sign": {"agree": 6, "disagree": 0}, "on_each_pair's_order": {"agree": 15, "disagree": 0}, "mean_difference": 0.0833, "mean_absolute_difference_as_percent_of_the_mean_size": 10.8, "mean_absolute_difference_in_changes_between_members_as_percent_of_their_mean_size": 23.8}, "rev-vdW-DF2 against r²SCAN+rVV10": {"on_each_member's_sign": {"agree": 6, "disagree": 0}, "on_each_pair's_order": {"agree": 15, "disagree": 0}, "mean_difference": 0.302, "mean_absolute_difference_as_percent_of_the_mean_size": 26.3, "mean_absolute_difference_in_changes_between_members_as_percent_of_their_mean_size": 24.3}, "ωB97M-V against r²SCAN+rVV10": {"on_each_member's_sign": {"agree": 6, "disagree": 0}, "on_each_pair's_order": {"agree": 15, "disagree": 0}, "mean_difference": -0.00333, "mean_absolute_difference_as_percent_of_the_mean_size": 2.9, "mean_absolute_difference_in_changes_between_members_as_percent_of_their_mean_size": 7.6}, "RPBE against r²SCAN+rVV10": {"on_each_member's_sign": {"agree": 1, "disagree": 5}, "on_each_pair's_order": {"agree": 9, "disagree": 5, "too_close_to_tell": 1}, "mean_difference": 1.57, "mean_absolute_difference_as_percent_of_the_mean_size": 137.6, "mean_absolute_difference_in_changes_between_members_as_percent_of_their_mean_size": 82.9}}}, {"quantity": "the reaction energy, in eV", "methods_and_checks": [{"for": ["LaF₃(0001)", "LiF(100)", "fluorinated monoclinic HfO₂(-111), with 18.3 F per nm²", "fluorinated wurtzite ZnO(10-10), with 11.9 F per nm²", "fluorinated β-Ga₂O₃(010), with 11.6 F per nm²"], "about": "A model of a step in thermal atomic layer etching. Materials and reagents are varied systematically, so this pair needn't be a known or workable etch. A star marks what is bound to the surface. Each gas is the one written molecule, though some would condense or form dimers, as those of Al and Ga do strongly. Plane-wave PAW DFT on slabs in the DFT code, with no zero-point terms. A learned potential proposed the structures, r²SCAN+rVV10 converged them, and any other method is a single point on those. This sort missed our check against the temperatures at which chlorosilanes begin to exchange Cl for F on fluoride powders, which tests only an order. Over 14 cases, the path's highest point over the free reagent in r²SCAN+rVV10 put 16 of 22 like pairs (73%) in the measured order, where the mark was 75% and chance gives 50%. No other reagent or sort of surface was tested. Si(CH₃)₄, which doesn't react, lay above SiCl₄ on 5 of the 5 fluorides that have both values, where the mark was 5 of 6. No single step's measured barrier was found. RPBE has no dispersion term, so can put a state that dispersion binds, as it does a large adsorbed molecule, far too high. The methods' agreement is therefore also counted without it. A search with twice the effort and another seed led DFT to a highest saddle or a product over 0.1 eV lower in 8 of 28 repeated cases (by up to 1.19 eV), and to another sort of outcome in 3. On bare oxides alone, it found a lower one in 4 of 7. "}, {"for": ["α-cristobalite SiO₂(101) with 4.9 F per nm²"], "about": "A model of a step in thermal atomic layer etching. Materials and reagents are varied systematically, so this pair needn't be a known or workable etch. A star marks what is bound to the surface. Each gas is the one written molecule, though some would condense or form dimers, as those of Al and Ga do strongly. Plane-wave PAW DFT on slabs in the DFT code, with no zero-point terms. A learned potential proposed the structures, r²SCAN+rVV10 converged them, and any other method is a single point on those. This sort missed our check against the temperatures at which chlorosilanes begin to exchange Cl for F on fluoride powders, which tests only an order. Over 14 cases, the path's highest point over the free reagent in r²SCAN+rVV10 put 16 of 22 like pairs (73%) in the measured order, where the mark was 75% and chance gives 50%. No other reagent or sort of surface was tested. Si(CH₃)₄, which doesn't react, lay above SiCl₄ on 5 of the 5 fluorides that have both values, where the mark was 5 of 6. No single step's measured barrier was found. RPBE has no dispersion term, so can put a state that dispersion binds, as it does a large adsorbed molecule, far too high. The methods' agreement is therefore also counted without it. A value “on a cluster” is a hybrid's on the slab, corrected to the named method on a cluster that is cut from it, and so isn't independent of that hybrid's. A search with twice the effort and another seed led DFT to a highest saddle or a product over 0.1 eV lower in 8 of 28 repeated cases (by up to 1.19 eV), and to another sort of outcome in 3. On bare oxides alone, it found a lower one in 4 of 7. "}], "members": [{"member": "LaF₃(0001)", "note": "F* + B(OCH₃)₃ → OCH₃* + BF(OCH₃)₂. Its own record lists a doubt.", "r²SCAN+rVV10": 0.42, "HSE06-D3(BJ)": 0.36, "rev-vdW-DF2": 0.39, "RPBE": 0.53, "ωB97M-V": 0.42}, {"member": "LiF(100)", "note": "F* + B(OCH₃)₃ → OCH₃* + BF(OCH₃)₂.", "r²SCAN+rVV10": 0.85, "HSE06-D3(BJ)": 0.73, "rev-vdW-DF2": 0.88, "RPBE": 1.02, "ωB97M-V": 0.85}, {"member": "fluorinated monoclinic HfO₂(-111), with 18.3 F per nm²", "note": "F* + B(OCH₃)₃ → OCH₃* + BF(OCH₃)₂. It's on the prepared surface, which can rebuild to a lower form. The surface after is in the lowest form that was found with the ligand on that atom, and not the path's own. Its own record lists a doubt.", "r²SCAN+rVV10": -0.35, "rev-vdW-DF2": -0.34, "RPBE": -0.02, "HSE06-D3(BJ)": -0.42, "ωB97M-V": -0.37}, {"member": "fluorinated wurtzite ZnO(10-10), with 11.9 F per nm²", "note": "F* + B(OCH₃)₃ → OCH₃* + BF(OCH₃)₂. It's on the prepared surface, which can rebuild to a lower form. Its own record lists a doubt.", "r²SCAN+rVV10": -0.21, "HSE06-D3(BJ)": -0.21, "rev-vdW-DF2": -0.23, "RPBE": -0.06, "ωB97M-V": -0.21}, {"member": "fluorinated β-Ga₂O₃(010), with 11.6 F per nm²", "note": "F* + B(OCH₃)₃ → OCH₃* + BF(OCH₃)₂. It's on the prepared surface, which can rebuild to a lower form. The surface after is in the lowest form that was found with the ligand on that atom, and not the path's own. Its own record lists a doubt.", "r²SCAN+rVV10": -0.34, "rev-vdW-DF2": -0.36, "RPBE": -0.2, "HSE06-D3(BJ)": -0.37, "ωB97M-V": -0.36}, {"member": "α-cristobalite SiO₂(101) with 4.9 F per nm²", "note": "F* + B(OCH₃)₃ → OCH₃* + BF(OCH₃)₂.", "r²SCAN+rVV10": 0.11, "CCSD(T) on a cluster": 0.11, "HSE06-D3(BJ)": 0.06, "rev-vdW-DF2": 0.1, "RPBE": 0.19, "ωB97M-V": 0.08}], "agreement": {"margin": 0.03, "all methods but RPBE and CCSD(T) on a cluster": {"on_each_member's_sign": {"agree": 6, "disagree": 0}, "on_each_pair's_order": {"agree": 14, "disagree": 0, "too_close_to_tell": 1}}, "all methods": {"on_each_member's_sign": {"agree": 5, "disagree": 0, "too_close_to_tell": 1}, "on_each_pair's_order": {"agree": 13, "disagree": 2}}, "HSE06-D3(BJ) against r²SCAN+rVV10": {"on_each_member's_sign": {"agree": 6, "disagree": 0}, "on_each_pair's_order": {"agree": 14, "disagree": 0, "too_close_to_tell": 1}, "mean_difference": -0.055, "mean_absolute_difference_as_percent_of_the_mean_size": 14.5, "mean_absolute_difference_in_changes_between_members_as_percent_of_their_mean_size": 8.5}, "rev-vdW-DF2 against r²SCAN+rVV10": {"on_each_member's_sign": {"agree": 6, "disagree": 0}, "on_each_pair's_order": {"agree": 14, "disagree": 0, "too_close_to_tell": 1}, "mean_difference": -0.00667, "mean_absolute_difference_as_percent_of_the_mean_size": 5.3, "mean_absolute_difference_in_changes_between_members_as_percent_of_their_mean_size": 4.7}, "ωB97M-V against r²SCAN+rVV10": {"on_each_member's_sign": {"agree": 6, "disagree": 0}, "on_each_pair's_order": {"agree": 14, "disagree": 0, "too_close_to_tell": 1}, "mean_difference": -0.0117, "mean_absolute_difference_as_percent_of_the_mean_size": 3.1, "mean_absolute_difference_in_changes_between_members_as_percent_of_their_mean_size": 2.7}, "RPBE against r²SCAN+rVV10": {"on_each_member's_sign": {"agree": 5, "disagree": 0, "too_close_to_tell": 1}, "on_each_pair's_order": {"agree": 13, "disagree": 1, "too_close_to_tell": 1}, "mean_difference": 0.163, "mean_absolute_difference_as_percent_of_the_mean_size": 43.0, "mean_absolute_difference_in_changes_between_members_as_percent_of_their_mean_size": 16.7}}}]}